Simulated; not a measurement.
{"formula": "Y2Zr2O7", "space_group": "P2_1", "property": "orbital make-up of the electronic states", "method": {"name": "r²SCAN, with Löwdin's projections of the states", "program": "our DFT code", "known_error": "In our tests on 61 crystals, our DFT code and VASP agreed within 0.05 eV on a centre and 1 point on a share nine times in ten, but another choice of orbitals often changes a share by 10 to 60% of itself, and typically moves a centre by 0.1 eV, or by 0.3 for an early metal's d and 0.7 for a metal's p."}, "notes": ["Our DFT code projects the states on free atoms' orbitals, made orthogonal by Löwdin's method, and our own script averages over energy, so counts and shares are approximate.", "A shell's centre is the mean energy of the middle 80% of its filled states, over all its element's atoms, and its marks are the means around their 10% and 90% points. Its count includes its share of the bonds, so a formally empty shell has one too.", "What a shell has below the lowest energy that is counted, as in the 2s bands of N, O and F, is left out, so its count can be short.", "Energies are from the valence-band top, and states are counted down to −12 eV. A shell may have gaps between its marks, so its centre is a mean and needn't be a level. Weight in a distant band can pull a mark far out, and the centre too.", "The shares of the highest filled and the lowest empty state are means over any states that are degenerate with them. Those within 0.3 eV can differ, since a flatter band nearby can outweigh that state.", "The rest of the states lies in shells that aren't named, such as most elements' outer s, or in no orbital, as between the atoms. Most metals' empty p shells aren't projected on, so their neighbours' counts and shares take in part of that weight.", "The d shell of Y is wide enough to take in part of the neighbours' states, so its weight in the filled states can be too high.", "The remaining notes are on the crystal's structure and ground state.", "The gap in r²SCAN is typically 20 to 30% too narrow, by our tests."], "caution": "The crystal's structure or ground state is in some doubt; see the notes after the results.", "values": {"filled_shells": {"Y 4d": {"electrons_per_atom": 1.1, "centre_eV": -2.32, "lower_mark_eV": -3.7, "upper_mark_eV": -0.9}, "Zr 4d": {"electrons_per_atom": 1.8, "centre_eV": -2.84, "lower_mark_eV": -3.9, "upper_mark_eV": -1.2}, "O 2p": {"electrons_per_atom": 4.9, "centre_eV": -1.81, "lower_mark_eV": -3.5, "upper_mark_eV": -0.4}}, "shares_within_0.3_eV_of_the_valence_band_top_percent": {"O 2p": 93, "Zr 4d": 3, "Y 4d": 2, "the rest": 2}, "shares_within_0.3_eV_of_the_conduction_band_bottom_percent": {"Zr 4d": 70, "Y 4d": 15, "O 2p": 12, "the rest": 3}, "shares_of_the_highest_filled_state_percent": {"O 2p": 94, "Zr 4d": 2, "Y 4d": 2, "the rest": 2}, "shares_of_the_lowest_empty_state_percent": {"Zr 4d": 59, "Y 4d": 22, "O 2p": 14, "the rest": 4}}, "structure": {"cell": {"a": 7.796, "b": 5.495, "c": 13.676, "beta": 98.46}, "sites": [["Y", "2a", 0.1366, 0, 0.0598], ["Y", "2a", 0.2391, 0.4514, 0.4284], ["Y", "2a", 0.2865, 0.9176, 0.6333], ["Y", "2a", 0.3617, 0.4366, 0.8971], ["Zr", "2a", 0.0262, 0.4363, 0.619], ["Zr", "2a", 0.0742, 0.9402, 0.8196], ["Zr", "2a", 0.4105, 0.4514, 0.1727], ["Zr", "2a", 0.4674, 0.9383, 0.3727], ["O", "2a", 0.0061, 0.5957, 0.3252], ["O", "2a", 0.0728, 0.7252, 0.5219], ["O", "2a", 0.0778, 0.225, 0.9168], ["O", "2a", 0.1369, 0.641, 0.7295], ["O", "2a", 0.154, 0.7196, 0.9342], ["O", "2a", 0.1698, 0.3092, 0.1741], ["O", "2a", 0.223, 0.0561, 0.3845], ["O", "2a", 0.2718, 0.3111, 0.586], ["O", "2a", 0.323, 0.0773, 0.7978], ["O", "2a", 0.3649, 0.7858, 0.1245], ["O", "2a", 0.416, 0.5885, 0.3269], ["O", "2a", 0.424, 0.2525, 0.0475], ["O", "2a", 0.4423, 0.7196, 0.5245], ["O", "2a", 0.474, 0.6479, 0.735]], "relaxed_in": "r²SCAN", "starting_structure": "a calculated one from the Materials Project"}, "ground_state": {"method": "r²SCAN", "program": "our DFT code", "energy_above_hull_meV_per_atom": 71, "magnetic_order": "none"}, "notes_on_the_results": {"notes": ["The remaining notes are on the crystal's structure and ground state.", "Another structure of this formula, one from the Materials Project in space group Fd-3m, lies 16 meV per atom below the crystal."]}, "run_times": {"this_property": ["Our DFT code, r²SCAN single point with density of states (44 atoms, 60 k-points, 320-point k-mesh for the density of states): 4.6 min on 16 vCPUs (AMD EPYC)."]}}